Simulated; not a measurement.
{"formula": "ScCo2AlC", "space_group": "Cmcm", "property": "relaxed structure and formation energy", "method": {"name": "r²SCAN", "program": "dft", "known_error": "On alloys and other crystals with few anions or none in our tests, it missed measured formation enthalpies by 0.05 eV per atom and volumes by 1.5% on average. Its competing phases and elements may have used any of our builds. Put on one zero, their energies agreed within 0.13 meV per atom in nine of ten, but about one magnetic run in fifty ended in another state."}, "notes": ["A learned potential took the relaxation's first steps, and DFT finished it. No distortion of lower symmetry was looked for, except any that an order of spins or orbitals brings, so the crystal may be unstable against one.", "The hull is built from a list of measured and predicted phases of these elements, in the same method. Most of those were relaxed by a learned potential and then loosely by DFT, which in a few left the potential's cell as it was.", "In our tests the cohesive energies of 22 transition metals missed by 0.4 eV per atom on average, and a compound carries its elements' errors in proportion.", "The states at the Fermi level are averaged over about 0.1 eV.", "Our list of phases has no other structure of this formula, so none was compared.", "r²SCAN puts the magnetic metals Cr, Fe and Co too low in energy beside many of their compounds, so one that has been made can seem unstable, most of all where that element is among its competing phases. In our tests, the formation energies of CoSb, Co₂P, Zr₂Co, HfCo₂, FeGe, FeSi and Cr₃Si lay about 0.1 to 0.2 eV per atom above measured ones, but those of Pt's alloys with Cr or Fe (CrPt₃, FePt, FePt₃ and Fe₃Pt) lay about as far below."], "structure": {"cell": {"a": 3.581, "b": 10.425, "c": 6.715}, "sites": [["Sc", "4c", 0, 0.4555, 0.25], ["Co", "8f", 0, 0.1602, 0.0568], ["Al", "4c", 0, 0.7332, 0.25], ["C", "4a", 0, 0, 0]], "relaxed_in": "r²SCAN", "before_relaxation": {"source": "a calculated one from the Alexandria database", "space_group": "Cmcm", "cell": {"a": 3.578, "b": 10.598, "c": 6.772}, "sites": [["Sc", "4c", 0, 0.4581, 0.25], ["Co", "8f", 0, 0.1597, 0.0561], ["Al", "4c", 0, 0.7347, 0.25], ["C", "4a", 0, 0, 0]]}}, "values": {"formation_energy_eV_per_atom": -0.3, "energy_above_hull_meV_per_atom": 170, "cohesive_energy_eV_per_atom": 5.24, "band_gap_eV": 0.0, "states_at_fermi_level_per_eV_per_atom": 0.56, "unenhanced_sommerfeld_coefficient_mJ_per_K2_per_mol_of_atoms": 1.31, "density_g_per_cm3": 5.35, "volume_Å3_per_atom": 12.53, "magnetic_order": "none", "dimensions_of_bonding": 3, "is_polar": false, "nearest_neighbours_Å": {"Co–C": 1.71, "Co–Al": 2.34, "Sc–C": 2.5}, "neighbours": {"Sc": "4 C at 2.50 Å, 3 Al (1 at 2.89 and 2 at 2.93 Å), 10 Co (4 at 2.98, 4 at 3.07 and 2 at 3.34 Å) and 4 Sc (2 at 3.48 and 2 at 3.58 Å)", "Co": "1 C at 1.71 Å, 3 Al at 2.34 Å, 3 Co (1 at 2.59 and 2 at 2.70 Å) and 4 Sc (2 at 2.98 and 2 at 3.07 Å)", "Al": "6 Co at 2.34 Å and 3 Sc (1 at 2.89 and 2 at 2.93 Å)", "C": "2 Co at 1.71 Å (180° apart) and 4 Sc at 2.50 Å [CCo₂Sc₄ octahedron, uneven bonds]"}, "shortest_distances_of_other_pairs_Å": {"Al–Al": 3.58}, "lowest_mixture_of_other_formulas": [{"formula": "CoAl", "space_group": "Pm-3m", "share_of_atoms": 0.4, "formation_energy_eV_per_atom": -0.537, "structure_is_from": "the Materials Project"}, {"formula": "Sc3CoC4", "space_group": "Immm", "share_of_atoms": 0.4, "formation_energy_eV_per_atom": -0.535, "structure_is_from": "the Materials Project"}, {"formula": "ScCo2", "space_group": "Fd-3m", "share_of_atoms": 0.15, "formation_energy_eV_per_atom": -0.275, "structure_is_from": "the Materials Project"}, {"formula": "Co", "share_of_atoms": 0.05}], "energy_above_that_mixture_meV_per_atom": 170}, "notes_on_the_results": {"notes": ["Through its 4 C, Sc shares edges with 4 Sc, and corners with 4 Sc (Sc–C–Sc 180°). That count leaves out Co and Al.", "The formation energy is relative to hcp Sc (ferromagnetic in r²SCAN, unlike the real metal; the moments lower that metal by about 40 meV per Sc atom), ferromagnetic fcc Co (lower in r²SCAN than its usual form), fcc Al and graphite.", "No lower state came from starting with parallel or opposed spins."]}, "run_times": {"relaxation_and_ground_state": ["The learned potential PET-OMat, first guess at the structure, which DFT may not use (10 atoms): 10 s on 4 vCPUs (AMD EPYC).", "r²SCAN single point, 8 runs (10 atoms): from 5 s (240 k-points, light settings) to 33 s (240 k-points, spin-polarised, light settings) on 4 vCPUs, summing to 2.4 min.", "r²SCAN single point, 3 runs (spin-polarised, light settings): from 11 s (10 atoms, 240 k-points) to 33 s (20 atoms, 120 k-points) on 16 vCPUs (Intel Xeon), summing to 74 s.", "r²SCAN relaxation (10 atoms, 288 k-points, 5 steps): 12 s on 16 vCPUs (Intel Xeon).", "r²SCAN single point with band energies (10 atoms, 384 k-points, bands at 301 k-points): 8 s on 16 vCPUs (Intel Xeon).", "Together these used 35 vCPU-minutes."]}}